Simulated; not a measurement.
{"formula": "ScGaO3", "space_group": "R-3", "property": "elastic stiffness", "method": {"name": "r²SCAN, from the stresses under strains of about 1% with the atoms relaxed, at 0 K", "program": "dft", "known_error": "In our tests of r²SCAN on semiconductors and insulators without moments, the bulk modulus was typically 6% from the measured one (167 crystals), and the shear modulus 4%, mostly too high (57)."}, "notes": ["The constants are the independent ones, in Voigt's notation, with x along a and y in the plane of a and b.", "The first three moduli are a polycrystal's, as Hill's means of Reuss's and Voigt's bounds, and they give the sound speeds and the Debye temperature. The hydrostatic bulk modulus is a single crystal's, in the limit of zero pressure. The minimum conductivity is Cahill's estimate of what vibrations alone would carry in the same solid fully disordered, at high temperature, and isn't the crystal's.", "An elastically stable crystal can still have unstable vibrations.", "The remaining notes are on the crystal's structure and ground state.", "The gap in r²SCAN is typically 20 to 30% too narrow, by our tests."], "caution": "The crystal's structure or ground state is in some doubt; see the notes after the results.", "structure": {"cell": {"a": 5.157, "c": 13.856}, "sites": [["Sc", "6c", 0, 0, 0.141], ["Ga", "6c", 0, 0, 0.3519], ["O", "18f", 0.0158, 0.3099, 0.2529]], "relaxed_in": "r²SCAN", "starting_structure": "a calculated one from the Alexandria database"}, "values": {"bulk_modulus_GPa": 209, "shear_modulus_GPa": 87.4, "young_modulus_GPa": 230, "poisson_ratio": 0.32, "elastically_stable": true, "elastic_constants_GPa": {"C11": 357, "C12": 178, "C13": 129, "C33": 310, "C44": 89.2, "C14": 11.9, "C15": 29.2}, "density_g_per_cm3": 5.08, "hydrostatic_bulk_modulus_GPa": 208, "bulk_modulus_bounds_GPa": [208, 211], "shear_modulus_bounds_GPa": [82.2, 92.6], "universal_anisotropy_index": 0.65, "bulk_over_shear_modulus": 2.39, "young_moduli_along_x_y_z_GPa": [228, 228, 248], "linear_compressibilities_along_x_y_z_per_TPa": [1.36, 1.36, 2.08], "longitudinal_sound_speed_km_per_s": 8.01, "transverse_sound_speed_km_per_s": 4.15, "mean_sound_speed_km_per_s": 4.64, "debye_temperature_K": 629, "minimum_lattice_thermal_conductivity_W_per_m_K": 1.9}, "ground_state": {"method": "r²SCAN", "program": "dft", "energy_above_hull_meV_per_atom": 56, "magnetic_order": "none"}, "notes_on_the_results": {"notes": ["The remaining notes are on the crystal's structure and ground state.", "The crystal lies 56 meV per atom above another structure of this formula, one from the Materials Project in space group P6_3cm."]}, "run_times": {"this_property": ["r²SCAN relaxation in a fixed cell for the elastic constants, 4 runs (10 atoms, 6×6×6 k-mesh, 4 steps): 8 to 14 s each on 16 vCPUs (AMD EPYC), summing to 47 s."]}}